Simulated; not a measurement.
{"formula": "La2RhPd3Al4", "space_group": "P-4m2", "property": "optical response and colour of a metal", "method": {"name": "r²SCAN", "program": "dft", "known_error": "In our tests on 21 metals, its reflectance near 633 nm missed the measured one by 4 percentage points in the median, but by 19 to 28 in copper, TiN and AuAl₂, and in an earlier test by 38 in VN."}, "notes": ["The spectrum is that of independent particles, without local fields or spin–orbit coupling. The free electrons' damping isn't calculated, but taken as 0.1 eV. The transitions between bands are smeared by 0.1 eV, and their lifetimes, which would smooth peaks and dips, are left out.", "A reflectance is a flat surface's at normal incidence, and the colour is that of its mirror reflection in daylight. They and ε are means over polarisations. The film is free-standing and has that mean ε, and the sunlight is AM1.5G. The sphere is far smaller than the wavelength, and a value for a range is a mean over photon energy.", "r²SCAN misplaces the f levels of La, so the transitions from or to them are unreliable.", "The lowest plasmon is taken as the first energy at which ε₁ rises through zero with an ε₂ under 2, or under 5 if that zero is sharp. The strongest peak of energy loss can lie far higher. Over 8 eV ε₁ often grazes zero, so the plasmon can be many eV wide, and another zero could have counted. Its energy hasn't been tested against measurement."], "structure": {"cell": {"a": 4.35, "c": 10.263}, "sites": [["La", "2g", 0, 0.5, 0.2465], ["Rh", "1a", 0, 0, 0], ["Pd", "1b", 0.5, 0.5, 0], ["Pd", "2g", 0, 0.5, 0.6314], ["Al", "1c", 0.5, 0.5, 0.5], ["Al", "1d", 0, 0, 0.5], ["Al", "2g", 0, 0.5, 0.88]], "relaxed_in": "r²SCAN", "starting_structure": "a calculated one from the Alexandria database"}, "values": {"unscreened_plasma_energy_of_free_electrons_eV": 4.0, "least_unscreened_plasma_energy_over_polarisations_eV": 2.69, "polarisation_of_plasmon_and_onset": "across c", "lowest_plasmon_eV": 12.81, "interband_onset_eV": null, "reflectance_percent": {"450 nm": 48, "550 nm": 59, "633 nm": 60, "650 nm": 60}, "permittivity_at_633_nm": {"ε1": -6.1, "ε2": 15}, "interband_ε2": {"0.5 eV": 87, "0.75 eV": 56, "1 eV": 39, "1.25 eV": 25, "1.5 eV": 18, "2 eV": 15, "3 eV": 7.4, "5 eV": 6.2}, "plasmonic_quality_−ε1/ε2_at_633_nm": 0.4, "colour_CIELAB": {"L*": 81, "a*": -1, "b*": 10, "C*": 10}, "sunlight_absorbed_by_an_opaque_piece_percent": 36, "daylight_through_a_10_nm_film_percent": 33, "width_of_hyperbolic_range_eV": 0.0, "absorption_of_a_small_sphere_in_water_um2_per_um3": {"400 to 700 nm": 26, "700 to 1350 nm": 5.5}, "mean_interband_ε2_from_800_to_2500_nm": 42}, "ground_state": {"method": "r²SCAN", "program": "dft", "energy_above_hull_meV_per_atom": 37, "magnetic_order": "none"}, "notes_on_the_results": {"notes": ["The free electrons' plasma energy is 4.00 eV (4.5 across c and 2.7 along c). The plasmon is given for light polarised across c, where the crystal conducts best. That polarisation's ε₁ first rises through zero at 3.32 eV, but with an ε₂ of 6.6 that is too damped to count as a plasmon. The lowest zero that is sharp, or has little loss, is the plasmon at 12.81 eV.", "For light polarised across c, the ε₂ of the transitions between bands is already over 1 at 0.3 eV, the lowest energy that is looked at, so no onset is given. A clear window, in which it stays under 1 just above the plasmon, is looked for only where the plasmon lies under 5 eV.", "At 633 nm, depending on the polarisation, it reflects 58% across c and 64% along c, a contrast of 5 points by the unrounded values.", "The absorption of a small sphere of it in water has no strong, clear peak between 0.5 and 5 eV, but rises to 76 μm² per μm³ by 5 eV. The sphere's plasmon needs ε₁ near −3.5 and a small ε₂.", "From 5.54 eV to 6.26 eV, ε₁ is negative for one polarisation and positive for another, and that is the widest of several such stretches. But to count as hyperbolic it has to be larger in size than ε₂ in both, and no such range is 0.05 eV wide. Within that stretch it comes nearest at 5.84 eV, where ε is 1.2 + 4.9i across c and −2.1 + 6.0i along c."]}, "run_times": {"this_property": ["r²SCAN single point with independent-particle optics (10 atoms, 294 k-points, 147-point k-mesh for the optics, 158 bands, k·p interpolation between the k-points): 50 s on 4 vCPUs (AMD EPYC)."]}}